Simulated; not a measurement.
{"formula": "TiFe", "space_group": "Pm-3m", "property": "Seebeck coefficient against doping and temperature", "of": {"carriers": "holes"}, "method": {"name": "Boltzmann equation at a constant relaxation time, on HSE06's bands with spin–orbit coupling, as our own script fitted them to its levels and r²SCAN's", "program": "The DFT code and BoltzTraP2 26.3.1", "known_error": "In our tests on five undoped semimetals at 300 K, it had the wrong sign in two, and missed the measured coefficients by 8 to 79 μV/K, while it gave another, Fe₂VAl, a false gap of about 1 eV. In later tests with the DFT code on ScAs and WSi₂, whose bands overlap by over 1 eV, it had the right signs, and missed their small coefficients by up to 7 μV/K. Our only test on a doped crystal whose bands overlap by over 0.1 eV in r²SCAN was Cu₃SbSe₄, which is really a semiconductor, and there it missed measured coefficients by up to 370 μV/K."}, "notes": ["Each mass is that of one parabolic band with as many holes and the same conductivity or Seebeck coefficient. Those are of the holes alone, and count the undoped crystal's own among them.", "While one sign of carrier conducts, the coefficient depends on how the relaxation time changes with energy, and not on its length. The second set of values has scattering in proportion to the density of states, which in doped crystals missed measurements by more, nearly always falling short, and sometimes had the wrong sign. Among undoped semimetals it had the measured sign in CoSi, NbP, NbAs, TaAs and ScAs, but on r²SCAN's bands not in Fe₂VAl.", "Doping only moves the Fermi level in the static crystal's bands, which is crude at 10²¹ per cm³. Phonon drag and polarons are left out, and whether the crystal can be so doped or so heated isn't calculated."], "caution": "Some of these results are doubtful; see the notes after them.", "structure": {"cell": {"a": 2.938}, "sites": [["Ti", "1a", 0, 0, 0], ["Fe", "1b", 0.5, 0.5, 0.5]], "relaxed_in": "r²SCAN", "starting_structure": "a measured one from the Crystallography Open Database"}, "values": {"net_doping_per_cm3": [1e+18, 1e+19, 1e+20, 1e+21], "seebeck_coefficient_microvolt_per_K": {"300 K": [2, 2, 2, 3], "600 K": [5, 5, 5, 8], "900 K": [10, 10, 10, 15]}, "seebeck_coefficient_with_scattering_by_density_of_states_microvolt_per_K": {"300 K": [2, 2, 2, 1], "600 K": [5, 5, 5, 6], "900 K": [11, 11, 11, 14]}, "conductivity_over_relaxation_time_1e18_per_ohm_m_s": {"300 K": [240, 240, 240, 240], "600 K": [240, 240, 240, 240], "900 K": [240, 240, 240, 250]}, "undoped_seebeck_coefficient_microvolt_per_K": {"300 K": 2, "600 K": 5, "900 K": 10}, "undoped_seebeck_coefficient_with_scattering_by_density_of_states_microvolt_per_K": {"300 K": 2, "600 K": 5, "900 K": 11}, "undoped_conductivity_over_relaxation_time_1e18_per_ohm_m_s": {"300 K": 240, "600 K": 240, "900 K": 240}, "undoped_carriers_of_each_sign_per_cm3": {"300 K": 1.6e+21, "600 K": 1.6e+21, "900 K": 1.7e+21}, "fermi_level_below_the_valence_band_top_eV": {"300 K": [0.66, 0.66, 0.67, 0.75], "600 K": [0.66, 0.66, 0.67, 0.75], "900 K": [0.66, 0.66, 0.67, 0.75]}, "conductivity_mass_in_electron_masses": {"300 K": [0.3, 0.3, 0.3, 0.33], "600 K": [0.3, 0.3, 0.31, 0.33], "900 K": [0.31, 0.31, 0.31, 0.34]}, "seebeck_mass_in_electron_masses": {"300 K": [0.65, 0.65, 0.65, 0.68], "600 K": [0.69, 0.69, 0.69, 0.77], "900 K": [0.75, 0.75, 0.76, 0.85]}, "highest_power_factor_over_relaxation_time_1e10_W_per_m_K2_s": {"300 K": 0.19, "600 K": 1.6, "900 K": 5.9}, "doping_at_that_power_factor_per_cm3": {"300 K": 1e+21, "600 K": 1e+21, "900 K": 1e+21}, "seebeck_coefficient_at_that_power_factor_microvolt_per_K": {"300 K": 3, "600 K": 8, "900 K": 15}, "overlap_of_these_bands_eV": 1.18}, "ground_state": {"method": "r²SCAN", "program": "dft", "energy_above_hull_meV_per_atom": 0, "magnetic_order": "none"}, "notes_on_the_results": {"notes": ["The bands are r²SCAN's, corrected by a fit to HSE06's own levels at 88 k-points. Near the edges the fit misses a point that is left out of it by about 9 meV, on average.", "The bands have an overlap of 1.18 eV, against an overlap of 1.34 eV in r²SCAN with spin–orbit coupling. A narrow gap or an overlap can change much with the method, and these results with it.", "Within 0.3 eV of their top, the valence bands have maxima at M (3 valleys) and at M (3 valleys, 0.03 eV lower). Valleys with a barrier of under 15 meV between them count as one.", "BoltzTraP2 interpolated the bands from 679 k-points that symmetry leaves distinct, and misses further points in and around the overlap by about 2 meV.", "If the real crystal has a gap, even HSE06 may leave it too narrow or closed, since the structure was relaxed without one, which can move the bonds that set it.", "The undoped crystal's own electrons and holes change the coefficient by 10 μV/K or more up to 10²¹ per cm³ at 300 K, up to 10²¹ at 600 K and up to 10²¹ at 900 K, and the second set's often at heavier doping and lower temperature too. Those values hang on the overlap, and on giving electrons and holes the same relaxation time.", "The undoped values hang on the overlap, and the coefficient above all on the assumption that electrons and holes have the same relaxation time.", "The highest power factor is sought among the dopings of 10¹⁷ to 10²¹ per cm³ that give the coefficient the carriers' own sign, and leave the Fermi level within 0.5 eV of the overlap. At 300, 600 and 900 K it is still rising at one of those limits. At 300, 600 and 900 K its coefficient is under 100 μV/K in size, so the carriers' own conduction of heat would leave a poor thermoelectric."]}, "run_times": {"this_property": ["r²SCAN+SOC single point with band energies, 8 runs (2 atoms, 2,048 k-points): from 7 s (bands at 12 k-points) to 14 s (bands at 265 k-points) on 4 vCPUs (AMD EPYC), summing to 86 s.", "Gaussian-process model of a hybrid's correction to the bands, 4 runs: 2 to 3 s each on 4 vCPUs (AMD EPYC), summing to 9 s.", "HSE06+SOC single point with band energies, 3 runs (2 atoms, 7×7×7 k-mesh, light settings): from 2.8 min (bands at 20 k-points) to 3.6 min (bands at 28 k-points) on 16 vCPUs (AMD EPYC), summing to 9.4 min.", "BoltzTraP2, band interpolation and Boltzmann transport (2 atoms, 6 bands, 679 irreducible k-points): 87 s on 4 vCPUs (AMD EPYC).", "BoltzTraP2, band interpolation and search for valleys (2 atoms, 6 bands, 679 irreducible k-points): 84 s on 4 vCPUs (AMD EPYC).", "Together these used 2.8 vCPU-hours."]}}